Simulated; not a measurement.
{"material": "amorphous Hf₀.₇Ta₀.₃O₂.₁₅ on Si₃Ge", "family": "amorphous insulators on silicon, germanium and other cubic channels", "design": {"channel": "Si3Ge", "host": "Hf", "guest": "Ta", "share": 0.3, "nitrogen": 0}, "what": "one periodic stack of amorphous Hf₀.₇Ta₀.₃O₂.₁₅ and Si₃Ge(001), with two interfaces", "formula": "Hf24Ta10Ge24O89Si64", "method": "A stack is periodic, with two abrupt interfaces on Si₃Ge(001), and has no native oxide, interlayer, hydrogen or fixed charge. The insulator has just enough extra anions to take the electrons of the faces' cut bonds. The channel is an unstrained, ordered cell of eight atoms, and not a random alloy. The insulator was melted and quenched between the faces by the learned potential PET-MAD, with every mass set to 25 u, under restraints that keep the channel whole, its back bonds free of anions, the anions apart and the film unpolarised. Then r²SCAN relaxed it for up to about eight steps at one k-point, with the channel's inner planes held, and lined up the two sides by the potentials at their atoms. The insulator's edges are medians over 6 cells of the glass alone, which PET-MAD quenched and r²SCAN relaxed. They are from PBE0 with 1/ε∞ of exact exchange, in one snapshot of PET-MAD's zero-point and 300 K vibrations. The channel's edges are HSE06's at r²SCAN's lattice, with the valence edge raised as spin–orbit coupling raises r²SCAN's. The code is our DFT code, but for the channel's lattice and spin–orbit shift and the glass's ε∞, which are VASP's.", "check_against_measurements": {"summary": "This method failed its check, against internal photoemission from one group on 12 channels and photoemission from seven groups on silicon. Between channels, a change in the insulator's conduction edge over the channel's valence edge was 0.68 eV off (root mean square), where 0.5 was allowed and predicting no change gives 0.70. A change of insulator was 0.69 eV off for electrons, against 0.64, and 0.87 for holes, against 0.92. Without silica, both were about twice as far off as predicting no change. Against internal photoemission, the conduction edges of insulators other than silica lay 0.5 eV too low on silicon, on average, and 0.5 eV too high on germanium. Barriers for holes were 0.7 eV too high on average, and Al₂O₃'s and HfO₂'s on silicon 0.9 to 2.3 eV too high. Nine of the alloy channels weren't compared, SiGe among them. The channel's gap, which the barrier for electrons subtracts, is unchecked, as are the density, the permittivity and the bonds.", "properties": {}}, "caveats": ["The potential feels no long-range field, and it sets where the ions near the interface end up, and so the interface's dipole. Melting eight pairs again in r²SCAN moved their mean barriers by up to 0.7 eV, and the standard errors leave that out.", "A stack has a gap if r²SCAN gives it over 0.3 eV at its one k-point. The others are averaged in, and the mean is unsound if they are the majority.", "By our own rule, a cell is partly crystallised if its cations' strongest Bragg peak is over half a perfect crystal's. Glassy ones have 0.15 to 0.4 of it, and some lie between.", "The hybrid's gaps of these glasses can miss those of real films by about 2 eV either way. Silica's is 9.9 eV against a measured 8.9 (Afanas'ev and Stesmans, 2000)."], "against_photoemission": "This very pair wasn't compared. In the check's HfO₂ on Si, the insulator's conduction edge over the channel's valence edge is 0.65 eV below the median of 3 series of measurements (whose values span 0.1 eV), and the barrier for holes is 1.12 eV above the median of 6 series of measurements (whose values span 0.6 eV). In the check's Hf₀.₇Si₀.₃O₂ on Si, the insulator's conduction edge over the channel's valence edge is 0.37 eV below the median of 2 series of measurements (whose values span 0.5 eV), and the barrier for holes is 1.20 eV above the median of 2 series of measurements (whose values span 0.6 eV). In the check's Hf₀.₉Si₀.₁O₂ on Si, the insulator's conduction edge over the channel's valence edge is 0.25 eV below one group's measured value, and the barrier for holes is 0.63 eV above one group's measured value. This design may miss by another amount.", "this_stack": {"electron_barrier_ev": 1.8, "hole_barrier_ev": 3.047, "r2scan_gap_at_one_k_point_ev": 1.141}, "mean_of_all_stacks": {"electron_barrier_ev": 1.363, "hole_barrier_ev": 3.481, "percent_with_a_gap": 90.0}, "partly_crystallised": false, "strongest_bragg_peak_of_the_cations": 0.317, "mean_atom_of_the_channel_faces": {"bonds_to_insulator_anions": 2.0, "bonds_to_insulator_cations": 0.0, "bonds_along_the_face": 0.0, "share_with_under_four_bonds": 0.0}, "largest_force_left_ev_angstrom": 0.053, "quench_ps": 13.8, "structure_from_learned_potential": {"lattice_angstrom": [[10.99, 0.0, 0.0], [0.0, 10.99, 0.0], [0.0, 0.0, 31.695]], "sites_fractional": [["Si", 0.0263, 0.0231, 0.4407], ["Si", 0.2351, 0.2207, 0.4329], ["Si", 0.0029, 0.504, 0.4282], ["Si", 0.2023, 0.7125, 0.4437], ["Si", 0.5082, 0.0032, 0.4343], ["Si", 0.8089, 0.2928, 0.445], ["Si", 0.5266, 0.5327, 0.4337], ["Si", 0.7328, 0.7261, 0.427], ["Ge", 0.1296, 0.3686, 0.3907], ["Si", 0.3825, 0.1242, 0.3904], ["Ge", 0.1185, 0.867, 0.3966], ["Si", 0.3678, 0.6318, 0.3961], ["Ge", 0.6363, 0.3723, 0.3976], ["Si", 0.8848, 0.1355, 0.397], ["Ge", 0.6193, 0.8718, 0.3892], ["Si", 0.8763, 0.6235, 0.3858], ["Si", 0.0002, 0.248, 0.3472], ["Ge", 0.2499, 0.9956, 0.349], ["Si", 0.9999, 0.7534, 0.3466], ["Ge", 0.2554, 0.5016, 0.3482], ["Si", 0.5048, 0.2537, 0.349], ["Ge", 0.7547, 0.0058, 0.35], ["Si", 0.4917, 0.7477, 0.3474], ["Ge", 0.7477, 0.4952, 0.3461], ["Si", 0.1236, 0.1264, 0.3034], ["Si", 0.3764, 0.3736, 0.3034], ["Si", 0.1236, 0.6264, 0.3034], ["Si", 0.3764, 0.8736, 0.3034], ["Si", 0.6236, 0.1264, 0.3034], ["Si", 0.8764, 0.3736, 0.3034], ["Si", 0.6236, 0.6264, 0.3034], ["Si", 0.8764, 0.8736, 0.3034], ["Si", 0.9986, 0.0014, 0.261], ["Si", 0.2514, 0.2486, 0.261], ["Si", 0.9986, 0.5014, 0.261], ["Si", 0.2514, 0.7486, 0.261], ["Si", 0.4986, 0.0014, 0.261], ["Si", 0.7514, 0.2486, 0.261], ["Si", 0.4986, 0.5014, 0.261], ["Si", 0.7514, 0.7486, 0.261], ["Ge", 0.1236, 0.3736, 0.2177], ["Si", 0.3764, 0.1264, 0.2177], ["Ge", 0.1236, 0.8736, 0.2177], ["Si", 0.3764, 0.6264, 0.2177], ["Ge", 0.6236, 0.3736, 0.2177], ["Si", 0.8764, 0.1264, 0.2177], ["Ge", 0.6236, 0.8736, 0.2177], ["Si", 0.8764, 0.6264, 0.2177], ["Si", 0.9986, 0.2486, 0.1734], ["Ge", 0.2514, 0.0014, 0.1734], ["Si", 0.9986, 0.7486, 0.1734], ["Ge", 0.2514, 0.5014, 0.1734], ["Si", 0.4986, 0.2486, 0.1734], ["Ge", 0.7514, 0.0014, 0.1734], ["Si", 0.4986, 0.7486, 0.1734], ["Ge", 0.7514, 0.5014, 0.1734], ["Si", 0.1236, 0.1264, 0.13], ["Si", 0.3764, 0.3736, 0.13], ["Si", 0.1236, 0.6264, 0.13], ["Si", 0.3764, 0.8736, 0.13], ["Si", 0.6236, 0.1264, 0.13], ["Si", 0.8764, 0.3736, 0.13], ["Si", 0.6236, 0.6264, 0.13], ["Si", 0.8764, 0.8736, 0.13], ["Si", 0.0004, 0.0037, 0.0873], ["Si", 0.2479, 0.2512, 0.0873], ["Si", 0.0008, 0.5061, 0.0849], ["Si", 0.256, 0.7424, 0.0872], ["Si", 0.5075, 0.9931, 0.0884], ["Si", 0.7576, 0.2446, 0.0911], ["Si", 0.4988, 0.5049, 0.0885], ["Si", 0.7486, 0.751, 0.0854], ["Ge", 0.1268, 0.3767, 0.0399], ["Si", 0.3837, 0.1238, 0.051], ["Ge", 0.1278, 0.8697, 0.0473], ["Si", 0.3869, 0.6296, 0.0411], ["Ge", 0.6312, 0.3715, 0.0534], ["Si", 0.8828, 0.1394, 0.0447], ["Ge", 0.6193, 0.8682, 0.038], ["Si", 0.8771, 0.6351, 0.0411], ["Si", 0.9727, 0.285, 0.998], ["Ge", 0.2778, 0.9832, 0.008], ["Si", 0.9832, 0.7856, 0.0013], ["Ge", 0.2975, 0.4719, 0.997], ["Si", 0.5106, 0.246, 0.0119], ["Ge", 0.7602, 0.0085, 0.0015], ["Si", 0.4751, 0.7677, 0.99], ["Ge", 0.7524, 0.4862, 0.0049], ["O", 0.8763, 0.2314, 0.6209], ["O", 0.1004, 0.6004, 0.4523], ["Ta", 0.9624, 0.2679, 0.7791], ["O", 0.7579, 0.7813, 0.9392], ["O", 0.0057, 0.6613, 0.8053], ["O", 0.8472, 0.0516, 0.5493], ["Hf", 0.4421, 0.2227, 0.6985], ["O", 0.0213, 0.7681, 0.9524], ["O", 0.9833, 0.9836, 0.4896], ["O", 0.7514, 0.5401, 0.6465], ["Ta", 0.0004, 0.3451, 0.6088], ["O", 0.6615, 0.5309, 0.7197], ["O", 0.0978, 0.2036, 0.8085], ["O", 0.7621, 0.3021, 0.9046], ["Hf", 0.4775, 0.0947, 0.6029], ["Ta", 0.2416, 0.1401, 0.8352], ["Hf", 0.6582, 0.6769, 0.9055], ["Hf", 0.3441, 0.3978, 0.6277], ["O", 0.6793, 0.6657, 0.5751], ["O", 0.1362, 0.122, 0.4523], ["O", 0.8099, 0.802, 0.7828], ["O", 0.6506, 0.5156, 0.9622], ["O", 0.2393, 0.004, 0.7945], ["O", 0.5948, 0.5066, 0.8823], ["O", 0.2481, 0.7841, 0.7596], ["O", 0.7498, 0.5383, 0.8079], ["Hf", 0.4986, 0.4465, 0.9315], ["O", 0.038, 0.2352, 0.9567], ["Ta", 0.3411, 0.905, 0.5183], ["O", 0.5538, 0.0964, 0.6679], ["O", 0.8139, 0.3571, 0.7483], ["O", 0.3758, 0.8749, 0.9833], ["O", 0.407, 0.9351, 0.4637], ["O", 0.5465, 0.2633, 0.5218], ["Hf", 0.6313, 0.4246, 0.7709], ["O", 0.5134, 0.3844, 0.6592], ["O", 0.2983, 0.2762, 0.4766], ["O", 0.4691, 0.7764, 0.7792], ["O", 0.5498, 0.7377, 0.6461], ["O", 0.453, 0.9247, 0.6183], ["O", 0.3646, 0.0855, 0.7282], ["Hf", 0.5815, 0.8117, 0.5817], ["O", 0.1803, 0.6365, 0.6864], ["O", 0.3295, 0.5076, 0.9436], ["Hf", 0.8394, 0.8734, 0.5168], ["Hf", 0.3732, 0.6221, 0.7635], ["O", 0.668, 0.8877, 0.7265], ["O", 0.5529, 0.2594, 0.7504], ["O", 0.97, 0.5779, 0.7231], ["O", 0.6639, 0.7623, 0.8486], ["Ta", 0.657, 0.1747, 0.9191], ["O", 0.5167, 0.2768, 0.9156], ["O", 0.1999, 0.9784, 0.5425], ["O", 0.907, 0.4076, 0.4529], ["Ta", 0.4138, 0.3539, 0.5106], ["O", 0.1606, 0.4065, 0.6299], ["O", 0.3676, 0.2094, 0.6317], ["O", 0.6943, 0.9146, 0.6228], ["O", 0.1862, 0.2468, 0.8831], ["Hf", 0.5684, 0.9098, 0.674], ["O", 0.3006, 0.3589, 0.6947], ["O", 0.0624, 0.3435, 0.7417], ["O", 0.9921, 0.9936, 0.6071], ["O", 0.2263, 0.0255, 0.8788], ["Hf", 0.017, 0.8703, 0.6578], ["O", 0.9033, 0.3527, 0.8312], ["Hf", 0.8398, 0.4801, 0.7014], ["Ta", 0.1309, 0.1243, 0.9199], ["O", 0.487, 0.9884, 0.7954], ["O", 0.9065, 0.8085, 0.8661], ["O", 0.9311, 0.7275, 0.6403], ["O", 0.2241, 0.0687, 0.9655], ["O", 0.6508, 0.136, 0.5865], ["O", 0.4275, 0.3557, 0.9904], ["O", 0.5133, 0.7116, 0.9446], ["Hf", 0.1432, 0.4543, 0.6999], ["O", 0.0727, 0.2322, 0.5683], ["O", 0.7796, 0.2324, 0.4904], ["O", 0.3838, 0.5773, 0.6288], ["O", 0.1907, 0.8477, 0.6475], ["O", 0.8085, 0.7912, 0.4641], ["O", 0.205, 0.5452, 0.7584], ["Hf", 0.0442, 0.0631, 0.5514], ["O", 0.8665, 0.3811, 0.986], ["O", 0.9165, 0.116, 0.7577], ["O", 0.4, 0.1952, 0.8258], ["O", 0.2405, 0.7786, 0.4874], ["Hf", 0.8438, 0.9588, 0.7398], ["O", 0.4298, 0.6171, 0.7062], ["Ta", 0.854, 0.6917, 0.8277], ["O", 0.4256, 0.7877, 0.5477], ["Hf", 0.6281, 0.8589, 0.794], ["O", 0.6212, 0.0959, 0.8698], ["O", 0.8212, 0.5801, 0.8814], ["O", 0.4041, 0.8642, 0.7011], ["Hf", 0.0882, 0.6951, 0.7495], ["O", 0.8959, 0.9079, 0.9941], ["O", 0.6332, 0.6298, 0.4471], ["Hf", 0.8452, 0.6325, 0.5967], ["Ta", 0.7681, 0.4227, 0.8581], ["O", 0.7109, 0.0277, 0.7902], ["O", 0.5981, 0.1663, 0.9808], ["O", 0.6064, 0.0704, 0.464], ["Hf", 0.6668, 0.1164, 0.5212], ["O", 0.3521, 0.39, 0.5625], ["O", 0.8651, 0.9968, 0.677], ["O", 0.7604, 0.04, 0.9447], ["O", 0.9077, 0.7576, 0.554], ["Hf", 0.8101, 0.0613, 0.6166], ["Hf", 0.3227, 0.7297, 0.6623], ["Hf", 0.902, 0.8813, 0.9232], ["O", 0.9724, 0.4, 0.6676], ["Hf", 0.5676, 0.5587, 0.6644], ["O", 0.4418, 0.0411, 0.542], ["Hf", 0.5742, 0.1514, 0.8087], ["Ta", 0.3553, 0.9328, 0.7592], ["O", 0.9918, 0.0347, 0.9082], ["O", 0.6673, 0.9137, 0.5338], ["O", 0.6574, 0.3179, 0.8248], ["O", 0.9316, 0.4747, 0.5809], ["O", 0.48, 0.5021, 0.7886], ["O", 0.9991, 0.8512, 0.724], ["O", 0.4675, 0.4882, 0.4797]]}, "structure_after_r2scan": {"lattice_angstrom": [[10.99, 0.0, 0.0], [0.0, 10.99, 0.0], [0.0, 0.0, 31.695]], "sites_fractional": [["Si", 0.0206, 0.0239, 0.4383], ["Si", 0.2304, 0.2201, 0.4306], ["Si", 0.9985, 0.5014, 0.4255], ["Si", 0.1972, 0.71, 0.4401], ["Si", 0.5006, 0.9994, 0.4319], ["Si", 0.803, 0.2932, 0.4417], ["Si", 0.523, 0.5361, 0.4323], ["Si", 0.7306, 0.7261, 0.4241], ["Ge", 0.1264, 0.3671, 0.3889], ["Si", 0.3794, 0.1247, 0.3895], ["Ge", 0.1129, 0.8664, 0.3956], ["Si", 0.3647, 0.6315, 0.3947], ["Ge", 0.6304, 0.3728, 0.3978], ["Si", 0.8812, 0.1362, 0.3955], ["Ge", 0.6159, 0.8713, 0.3875], ["Si", 0.8734, 0.6225, 0.3841], ["Si", 0.9982, 0.2462, 0.3459], ["Ge", 0.2475, 0.9943, 0.3485], ["Si", 0.9978, 0.7518, 0.3454], ["Ge", 0.2542, 0.5006, 0.3471], ["Si", 0.5034, 0.253, 0.3484], ["Ge", 0.7534, 0.0056, 0.3489], ["Si", 0.4898, 0.746, 0.3461], ["Ge", 0.7448, 0.4931, 0.3454], ["Si", 0.1236, 0.1264, 0.3034], ["Si", 0.3764, 0.3736, 0.3034], ["Si", 0.1236, 0.6264, 0.3034], ["Si", 0.3764, 0.8736, 0.3034], ["Si", 0.6236, 0.1264, 0.3034], ["Si", 0.8764, 0.3736, 0.3034], ["Si", 0.6236, 0.6264, 0.3034], ["Si", 0.8764, 0.8736, 0.3034], ["Si", 0.9986, 0.0014, 0.261], ["Si", 0.2514, 0.2486, 0.261], ["Si", 0.9986, 0.5014, 0.261], ["Si", 0.2514, 0.7486, 0.261], ["Si", 0.4986, 0.0014, 0.261], ["Si", 0.7514, 0.2486, 0.261], ["Si", 0.4986, 0.5014, 0.261], ["Si", 0.7514, 0.7486, 0.261], ["Ge", 0.1236, 0.3736, 0.2177], ["Si", 0.3764, 0.1264, 0.2177], ["Ge", 0.1236, 0.8736, 0.2177], ["Si", 0.3764, 0.6264, 0.2177], ["Ge", 0.6236, 0.3736, 0.2177], ["Si", 0.8764, 0.1264, 0.2177], ["Ge", 0.6236, 0.8736, 0.2177], ["Si", 0.8764, 0.6264, 0.2177], ["Si", 0.9986, 0.2486, 0.1734], ["Ge", 0.2514, 0.0014, 0.1734], ["Si", 0.9986, 0.7486, 0.1734], ["Ge", 0.2514, 0.5014, 0.1734], ["Si", 0.4986, 0.2486, 0.1734], ["Ge", 0.7514, 0.0014, 0.1734], ["Si", 0.4986, 0.7486, 0.1734], ["Ge", 0.7514, 0.5014, 0.1734], ["Si", 0.1236, 0.1264, 0.13], ["Si", 0.3764, 0.3736, 0.13], ["Si", 0.1236, 0.6264, 0.13], ["Si", 0.3764, 0.8736, 0.13], ["Si", 0.6236, 0.1264, 0.13], ["Si", 0.8764, 0.3736, 0.13], ["Si", 0.6236, 0.6264, 0.13], ["Si", 0.8764, 0.8736, 0.13], ["Si", 0.0001, 0.0023, 0.0864], ["Si", 0.2472, 0.2499, 0.0874], ["Si", 0.0006, 0.5052, 0.0848], ["Si", 0.2528, 0.7451, 0.0868], ["Si", 0.5057, 0.9929, 0.0877], ["Si", 0.7565, 0.2448, 0.0912], ["Si", 0.4994, 0.5039, 0.0887], ["Si", 0.7476, 0.7507, 0.0848], ["Ge", 0.1227, 0.3722, 0.0402], ["Si", 0.3784, 0.1207, 0.0499], ["Ge", 0.1242, 0.869, 0.0438], ["Si", 0.3826, 0.6265, 0.0421], ["Ge", 0.629, 0.3694, 0.0526], ["Si", 0.8774, 0.1357, 0.0443], ["Ge", 0.6159, 0.8662, 0.0366], ["Si", 0.8736, 0.6311, 0.0403], ["Si", 0.9686, 0.2791, 0.9986], ["Ge", 0.2777, 0.9802, 0.005], ["Si", 0.974, 0.7828, 0.9993], ["Ge", 0.2891, 0.4719, 0.9988], ["Si", 0.504, 0.2461, 0.0118], ["Ge", 0.7535, 0.0081, 0.0001], ["Si", 0.4693, 0.7593, 0.9903], ["Ge", 0.7517, 0.4799, 0.0035], ["O", 0.8568, 0.2326, 0.6167], ["O", 0.0965, 0.5975, 0.4491], ["Ta", 0.9408, 0.2676, 0.776], ["O", 0.7389, 0.784, 0.9356], ["O", 0.9819, 0.6635, 0.8007], ["O", 0.8334, 0.0508, 0.5461], ["Hf", 0.4223, 0.2231, 0.6948], ["O", 0.0058, 0.7621, 0.9498], ["O", 0.9731, 0.9863, 0.4869], ["O", 0.7331, 0.5373, 0.6428], ["Ta", 0.9829, 0.3449, 0.6049], ["O", 0.6424, 0.5296, 0.716], ["O", 0.0735, 0.2009, 0.8062], ["O", 0.7479, 0.2975, 0.9001], ["Hf", 0.4612, 0.0964, 0.5987], ["Ta", 0.219, 0.137, 0.832], ["Hf", 0.6427, 0.6779, 0.9019], ["Hf", 0.3262, 0.3983, 0.6237], ["O", 0.6608, 0.663, 0.572], ["O", 0.133, 0.1198, 0.4498], ["O", 0.7861, 0.8036, 0.7791], ["O", 0.6501, 0.5069, 0.9606], ["O", 0.2175, 0.0046, 0.7894], ["O", 0.5795, 0.5052, 0.8812], ["O", 0.2254, 0.7858, 0.7513], ["O", 0.7279, 0.5393, 0.8047], ["Hf", 0.4877, 0.4519, 0.9334], ["O", 0.0357, 0.2225, 0.9583], ["Ta", 0.3266, 0.9033, 0.5151], ["O", 0.5359, 0.098, 0.664], ["O", 0.7925, 0.3553, 0.7445], ["O", 0.374, 0.8686, 0.9808], ["O", 0.3989, 0.9315, 0.4612], ["O", 0.5367, 0.262, 0.5158], ["Hf", 0.6106, 0.4256, 0.7677], ["O", 0.4939, 0.3857, 0.6557], ["O", 0.2896, 0.2824, 0.4736], ["O", 0.443, 0.7813, 0.7762], ["O", 0.5346, 0.7385, 0.6428], ["O", 0.4384, 0.9267, 0.6141], ["O", 0.3377, 0.0854, 0.7213], ["Hf", 0.5668, 0.812, 0.5776], ["O", 0.1608, 0.6304, 0.6815], ["O", 0.3148, 0.5053, 0.9449], ["Hf", 0.8277, 0.8735, 0.5138], ["Hf", 0.3516, 0.6247, 0.7604], ["O", 0.6476, 0.8912, 0.7233], ["O", 0.53, 0.2604, 0.7474], ["O", 0.9491, 0.5773, 0.7177], ["O", 0.6423, 0.763, 0.8447], ["Ta", 0.6402, 0.1744, 0.9174], ["O", 0.5057, 0.2826, 0.9153], ["O", 0.1845, 0.9766, 0.5394], ["O", 0.9018, 0.4072, 0.4504], ["Ta", 0.4068, 0.3583, 0.5074], ["O", 0.1426, 0.4056, 0.6258], ["O", 0.3499, 0.2107, 0.6272], ["O", 0.6771, 0.9158, 0.6189], ["O", 0.1681, 0.2405, 0.881], ["Hf", 0.5505, 0.9111, 0.6699], ["O", 0.281, 0.3569, 0.691], ["O", 0.043, 0.3436, 0.7394], ["O", 0.9749, 0.9925, 0.6042], ["O", 0.2086, 0.0191, 0.8739], ["Hf", 0.9959, 0.8706, 0.6545], ["O", 0.8795, 0.3534, 0.8269], ["Hf", 0.8202, 0.4758, 0.6973], ["Ta", 0.1221, 0.1172, 0.9188], ["O", 0.4665, 0.9946, 0.7877], ["O", 0.8855, 0.8092, 0.8628], ["O", 0.909, 0.7291, 0.6364], ["O", 0.2323, 0.0613, 0.9598], ["O", 0.6348, 0.1356, 0.5824], ["O", 0.4222, 0.358, 0.991], ["O", 0.5022, 0.6938, 0.9452], ["Hf", 0.1236, 0.4509, 0.6961], ["O", 0.0568, 0.2318, 0.5649], ["O", 0.7727, 0.2323, 0.4871], ["O", 0.367, 0.5783, 0.6255], ["O", 0.169, 0.8452, 0.6447], ["O", 0.8071, 0.794, 0.4603], ["O", 0.1837, 0.547, 0.7544], ["Hf", 0.0301, 0.0626, 0.5486], ["O", 0.8653, 0.3757, 0.9836], ["O", 0.8946, 0.1164, 0.7539], ["O", 0.3769, 0.1935, 0.8226], ["O", 0.2306, 0.7756, 0.4844], ["Hf", 0.8241, 0.9588, 0.7362], ["O", 0.4111, 0.6191, 0.7034], ["Ta", 0.8311, 0.6943, 0.8241], ["O", 0.4094, 0.7868, 0.5453], ["Hf", 0.6054, 0.8632, 0.7901], ["O", 0.5962, 0.0971, 0.8681], ["O", 0.8016, 0.5819, 0.8774], ["O", 0.3865, 0.8653, 0.6961], ["Hf", 0.0656, 0.6928, 0.7454], ["O", 0.8864, 0.9046, 0.9916], ["O", 0.6313, 0.6314, 0.4452], ["Hf", 0.8267, 0.6308, 0.5929], ["Ta", 0.7462, 0.4227, 0.8557], ["O", 0.6887, 0.0301, 0.7886], ["O", 0.5883, 0.168, 0.9792], ["O", 0.602, 0.065, 0.4609], ["Hf", 0.6578, 0.1183, 0.5173], ["O", 0.347, 0.3912, 0.5598], ["O", 0.8444, 0.998, 0.6737], ["O", 0.7478, 0.0391, 0.9431], ["O", 0.8915, 0.7535, 0.5502], ["Hf", 0.7932, 0.0624, 0.613], ["Hf", 0.3023, 0.7276, 0.6594], ["Hf", 0.8878, 0.8773, 0.9212], ["O", 0.9549, 0.3938, 0.6645], ["Hf", 0.5493, 0.5599, 0.6611], ["O", 0.4262, 0.0411, 0.5384], ["Hf", 0.5524, 0.1535, 0.807], ["Ta", 0.3326, 0.9349, 0.7537], ["O", 0.9829, 0.028, 0.9077], ["O", 0.655, 0.9095, 0.5301], ["O", 0.6345, 0.3205, 0.8218], ["O", 0.9148, 0.4743, 0.5769], ["O", 0.4601, 0.5054, 0.7846], ["O", 0.9758, 0.8495, 0.7202], ["O", 0.4616, 0.495, 0.4781]]}, "definitions": "The barrier for holes is the channel's valence edge less the insulator's, and that for electrons is the insulator's conduction edge less the channel's. By our own rule, the glass's valence edge passes over one filled level for every 20 anions, which in oxides usually puts it 0.2 to 0.7 eV under the highest, and with nitrogen can put it further. Its conduction edge passes over up to as many empty levels that are spread over fewer than ten atoms.", "run_times": ["r²SCAN and HSE06 on the channel's crystal in our DFT code (8 atoms): 120 s on 16 vCPUs (Intel Xeon).", "melt, quench and vibrations of the glass with PET-MAD, 6 runs (104 atoms): 1,465 to 3,469 s each on 4 vCPUs (AMD EPYC, Intel Xeon).", "r²SCAN relaxation of the glass in our DFT code, 6 runs (104 atoms): 164 to 480 s each on 16 vCPUs (AMD EPYC).", "levels of the glass in our DFT code, once with HSE06 and twice with dielectric-dependent PBE0, 6 runs (104 atoms): 425 to 805 s each on 16 vCPUs (AMD EPYC, Intel Xeon).", "melt and quench of the insulator on the channel with PET-MAD, 10 runs (211 atoms): 519 to 1,513 s each on 16 vCPUs (AMD EPYC, Intel Xeon).", "r²SCAN relaxation of the stack in our DFT code, 10 runs (211 atoms): 161 to 414 s each on 16 vCPUs (AMD EPYC, Intel Xeon)."]}